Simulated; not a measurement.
{"formula": "CrAl", "space_group": "Fd-3m", "property": "effective masses", "method": {"name": "r²SCAN without spin–orbit coupling or phonons, as the bare bands' conductivity masses, averaged over each edge's carriers at 300 K", "program": "The DFT code and BoltzTraP2 26.3.1", "known_error": "We have no test on magnets, whose masses depend strongly on the functional."}, "notes": ["The distance to the next band is the least at one k-point, among the states within 0.1 eV of the edge.", "The moments are held in their order, which a real crystal may have lost at 300 K. Another order, even of nearly the same energy, can halve or double a heavy mass.", "Coordinates of k are in the reciprocal axes of the conventional cell.", "The remaining notes are on the crystal's structure and ground state.", "r²SCAN puts the magnetic metals Cr, Fe and Co too low in energy beside many of their compounds, so one that has been made can seem unstable, most of all where that element is among its competing phases.", "In an intermetallic compound, boride, carbide or silicide of a transition metal, the gap in r²SCAN can be too wide as well as too narrow.", "r²SCAN can choose the wrong magnetic order, or give one to a crystal that really has none."], "caution": "Some of these results are doubtful; see the notes after them.", "structure": {"origin_choice": 2, "cell": {"a": 6.039}, "sites": [["Cr", "8a", 0.125, 0.125, 0.125], ["Al", "8b", 0.375, 0.375, 0.375]], "relaxed_in": "r²SCAN", "starting_structure": "a calculated one from the Alexandria database"}, "values": {"electron_mass_mₑ": 1.7, "electron_density_of_states_mass_mₑ": 4.7, "effective_density_of_conduction_states_at_300_K_per_cm3": 2.5e+20, "conduction_bottom_at": "X", "distance_to_the_next_conduction_band_of_its_spin_eV": 1.05, "hole_mass_mₑ": 0.81, "hole_density_of_states_mass_mₑ": 7.2, "effective_density_of_valence_states_at_300_K_per_cm3": 4.9e+20, "valence_top_at": "near k = (0.43, 0.43, 0)", "distance_to_the_next_valence_band_of_its_spin_eV": 0.0}, "ground_state": {"method": "r²SCAN", "program": "dft", "energy_above_hull_meV_per_atom": 65, "magnetic_order": "antiferromagnetic"}, "notes_on_the_results": {"notes": ["HSE06 puts the conduction bottom near k = (0.8, 0, 0), so the electrons' masses may differ from these.", "The real crystal may be a metal, without these band edges.", "The remaining notes are on the crystal's structure and ground state.", "The crystal lies 65 meV per atom above another structure of this formula, one built by analogy with a form of MnAl, in space group Pm-3m."]}, "run_times": {"this_property": ["r²SCAN single point with band energies, 6 runs (4 atoms, 9×9×9 k-mesh, spin-polarised): from 10 s (bands at 45 k-points) to 18 s (bands at 320 k-points) on 4 vCPUs (Intel Xeon), summing to 90 s.", "BoltzTraP2, band interpolation and Boltzmann transport (4 atoms, 6 bands, 749 irreducible k-points): 45 s on 4 vCPUs (AMD EPYC).", "Together these used 9.0 vCPU-minutes."]}}